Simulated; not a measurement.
{"formula": "Na2O", "space_group": "Fm-3m", "property": "relaxed structure and ground state", "method": {"name": "r²SCANh", "program": "dft", "in_general": "The crystal is relaxed with density functional theory in a plane-wave PAW code, using r²SCANh, a hybrid of r²SCAN with a tenth of exact exchange, with spin. DFT starts from a learned potential's guess (PET-MAD or PET-OMat) where that lies near the starting structure, and from the starting structure too where the guess goes far. A few collinear magnetic orders are tried wherever a moment survives, and the relaxation keeps the starting symmetry unless such an order lowers it. All this is at 0 K, for perfectly ordered crystals, without zero-point energy, spin–orbit coupling, a Hubbard U or long-range dispersion forces. Here r²SCAN relaxes each crystal first and searches its magnetic orders. r²SCANh then relaxes it again on a coarser k-mesh, and its energy is corrected to the usual mesh by the change that r²SCAN shows between the two. That leaves an error of about 2 meV per atom in an insulator, and up to 20 in a metal. Where both functionals give a crystal no moments and a gap of over 0.15 eV, and r²SCAN shows that the coarser mesh displaces its structure, that is corrected in the same way."}, "values": {"volume_Å3_per_atom": 13.72, "density_g_per_cm3": 2.5, "formation_energy_eV_per_atom": -1.346, "band_gap_eV": 3.41, "least_direct_gap_eV": 3.41, "magnetic_order": "none"}, "structure": {"cell": {"a": 5.481}, "sites": [["Na", "8c", 0.25, 0.25, 0.25], ["O", "4a", 0, 0, 0]], "relaxed_in": "r²SCANh", "starting_structure": "a measured one from the Crystallography Open Database", "before_relaxation": {"space_group": "Fm-3m", "cell": {"a": 5.55}, "sites": [["Na", "8c", 0.25, 0.25, 0.25], ["O", "4a", 0, 0, 0]]}}, "measured": ["Measured at an unlisted temperature: a = 5.550 Å (Zintl et al., Zeitschrift für Elektrochemie und angewandte physikalische Chemie 40, 588, 1934; COD 1010876). Cells that old were often given in kX units, and so may be 0.2% too short. The relaxed volume is 3.7% smaller."], "notes_on_the_results": {"notes": ["Relaxed Na₂O: space group Fm-3m, 3 atoms in the primitive cell, 13.72 Å³ per atom, 2.50 g/cm³", "Neighbours: Na has 4 O at 2.37 Å [NaO₄ tetrahedron]. O has 8 Na at 2.37 Å [ONa₈ cube]. The shortest Na–Na distance is 2.74 Å.", "Formation energy: −1.346 eV per atom, from bcc Na (space group Im-3m) and O₂ molecules.", "Magnetism: no moments.", "r²SCAN had relaxed the crystal to 13.85 Å³ per atom.", "Band gap (r²SCANh): 3.41 eV, direct, at Γ. The valence bands are as high at a point near k = (0.25, 0.25, 0), to within 0.01 eV. On this structure r²SCAN's gap is 2.66 eV, and its least direct gap is 2.67 eV. Here k is in the reciprocal axes of the conventional cell."]}, "run_times": {"this_calculation": ["r²SCAN single point, 4 runs (3 atoms): from 4 s (1,024 k-points) to 5 s (6×6×6 k-mesh, spin-polarised) on 4 vCPUs (AMD EPYC), summing to 17 s.", "r²SCAN relaxation (3 atoms, 6×6×6 k-mesh, 4 steps): 4 s on 4 vCPUs (AMD EPYC).", "r²SCANh relaxation (3 atoms, 5×5×5 k-mesh, 4 steps): 9 s on 16 vCPUs (Intel Xeon).", "r²SCAN single point with band energies, 2 runs (3 atoms, 6×6×6 k-mesh): 4 s (bands at 69 k-points) and 4 s (bands at 9 k-points) on 4 vCPUs (AMD EPYC).", "r²SCANh single point with band energies (3 atoms, 6×6×6 k-mesh, bands at 1 k-point): 4 s on 16 vCPUs (AMD EPYC).", "Together these used 5.4 vCPU-minutes."]}}